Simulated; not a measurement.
{"formula": "LiBa2CoH6", "space_group": "P-3m1", "property": "effective masses", "method": {"name": "r²SCAN without spin–orbit coupling or phonons, as the bare bands' conductivity masses, averaged over each edge's carriers at 300 K", "program": "The DFT code and BoltzTraP2 26.3.1", "known_error": "We have no test on magnets, whose masses depend strongly on the functional."}, "notes": ["A carrier's mass is the harmonic mean over directions.", "The distance to the next band is the least at one k-point, among the states within 0.1 eV of the edge.", "The masses are averaged over magnetic domains.", "The moments are held in their order, which a real crystal may have lost at 300 K. Another order, even of nearly the same energy, can halve or double a heavy mass.", "The remaining notes are on the crystal's structure and ground state.", "r²SCAN can choose the wrong magnetic order, or give one to a crystal that really has none.", "r²SCAN puts the magnetic metals Cr, Fe and Co too low in energy beside many of their compounds, so this crystal's energy above the hull may be too high."], "caution": "Some of these results are doubtful; see the notes after them.", "structure": {"cell": {"a": 5.563, "c": 4.706}, "sites": [["Li", "1a", 0, 0, 0], ["Ba", "2d", "1/3", "2/3", 0.2586], ["Co", "1b", 0, 0, 0.5], ["H", "6i", 0.1501, 0.8499, 0.721]], "relaxed_in": "r²SCAN", "starting_structure": "a calculated one from the Alexandria database"}, "values": {"electron_mass_mₑ": 1.0, "electron_masses_by_direction_mₑ": {"in the ab plane": 3.1, "along c": 0.43}, "electron_density_of_states_mass_mₑ": 2.1, "effective_density_of_conduction_states_at_300_K_per_cm3": 7.7e+19, "distance_to_the_next_conduction_band_of_its_spin_eV": 0.12, "hole_mass_mₑ": 0.4, "hole_masses_by_direction_mₑ": {"in the ab plane": 0.47, "along c": 0.31}, "hole_density_of_states_mass_mₑ": 0.91, "effective_density_of_valence_states_at_300_K_per_cm3": 2.2e+19, "distance_to_the_next_valence_band_of_its_spin_eV": 0.8}, "ground_state": {"method": "r²SCAN", "program": "dft", "energy_above_hull_meV_per_atom": 25, "magnetic_order": "antiferromagnetic"}, "notes_on_the_results": {"notes": ["The gap of these bands, 0.94 eV, is well under HSE06's, 1.60, but HSE06 can overstate the gaps of such compounds, so either may be the nearer.", "The magnetic cell is twice as large as the crystal's primitive cell. That folds the bands, so the next band can be the same one, brought from another wavevector.", "The remaining notes are on the crystal's structure and ground state.", "A non-collinear magnetic order, of which none was calculated, is likely to be lower.", "Without a U, the gap in r²SCAN of a compound with moments on an open d shell can be several times too narrow."]}, "run_times": {"this_property": ["r²SCAN single point with band energies, 7 runs (20 atoms, 150 k-points, spin-polarised): from 10 s (bands at 263 k-points) to 52 s (bands at 320 k-points) on 16 vCPUs, summing to 2.8 min.", "BoltzTraP2, band interpolation and Boltzmann transport (20 atoms, 8 bands, 715 irreducible k-points): 27 s on 4 vCPUs (AMD EPYC).", "Together these used 46 vCPU-minutes."]}}